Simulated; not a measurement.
{"material": "amorphous SiO₂/largely crystalline HfO₂ with an oxide layer of 50% Al and 50% Po", "family": "dipole layers between amorphous silica and largely crystalline hafnia", "design": {"dopant": "Al", "codopant": "Po", "share": 50}, "added_cations_1e14_per_cm2": {"Al": 3.63, "Po": 3.63}, "method": "Learned potentials made this structure. NEP89 quenched the two films, and PET-MAD relaxed them, and then, with every mass set to 25 u, melted the middle of the stack at 5000 K, held it at 3200 K for 4.5 ps, cooled it to 1400 K in 9 ps and then to 100 K, and relaxed it. r²SCAN at 500 eV (PAW, Γ point, dipole correction) then relaxed it for up to 12 steps, towards 0.12 eV/Å. Atoms tagged 0 stayed where the potentials put them, and those tagged 2 moved as one body. The undoped stacks' and crystalline oxides' values were calculated beforehand in the DFT code, with the same PAW files. A threshold shift is the vacuum step of a blank, which is the same stack with a layer of HfO₂, less this stack's.", "check_against_measurements": "This method missed its check: for six elements, differences between mean shifts were 0.32 V off, where 0.25 was allowed and predicting no change gives 0.44. That supports a large change's direction, and not its size. The other quantities are unchecked. Measured with Al alone, in other stacks: +40 mV for each 10¹⁴/cm² (Suarez-Segovia et al., IEEE Electron Device Letters), and +0.12 V for 0.56 nm of its oxide (Zheng et al., IEEE Transactions on Electron Devices, 2022). No measured shift was compared for Po.", "limits": "There is no silicon channel, gate metal or fixed charge, and the layer was put at the interface by hand. The potentials have no explicit long-range electrostatics. PET-MAD's energies favour large dipoles more than r²SCAN's do, so it probably exaggerates differences between layers. The slab's free faces can set its gap. The melt's height is fixed by an assumed volume for each oxide, which the added thickness mostly repeats.", "note": "This is one small glass. Its step scatters from glass to glass by 0.6 to 1.2 V, depending on the layer, so only the mean of many is a prediction. A state's shares are as the DFT code divides it among the atoms, and another division would give other shares.", "zero_of_the_shifts": "The blank only adds HfO₂ to HfO₂, which should shift nothing, yet its vacuum step lies 0.26 ± 0.05 V from that of the stack with no layer, for an unknown cause. So the zero of these shifts is unsure by about that much, and those from the blank were mostly more negative than the measured ones.", "threshold_shift_of_all_cells_V": {"mean": -0.625, "standard_error": 0.078, "cells": 123, "mean_from_the_stack_with_no_layer": -0.358}, "r2SCAN": {"vacuum_step_hafnia_less_silica_eV": -0.375, "slab_gap_eV": 3.178, "highest_filled_state_shares": {"Si": 0.0, "O": 0.95, "Hf": 0.05, "Po": 0.0, "Al": 0.0}, "lowest_empty_state_shares": {"Si": 0.03, "O": 0.49, "Hf": 0.02, "Po": 0.45, "Al": 0.02}, "threshold_shift_V": -0.246, "largest_force_left_eV_per_angstrom": 0.187, "dopants": {"Al": {"effective_coordination_number": 3.92, "oxygen_bond_angstrom": 1.778, "share_of_its_oxygens_on_Si": 0.36, "share_of_its_oxygens_on_Hf": 0.5}, "Po": {"effective_coordination_number": 3.78, "oxygen_bond_angstrom": 2.092, "share_of_its_oxygens_on_Si": 0.46, "share_of_its_oxygens_on_Hf": 0.31}}, "Si_O_Si_bridges": 41, "oxygens_on_one_Si": 14, "O_O_bonds": 0}, "structure_from_the_learned_potentials": {"cell_angstrom": [10.5, 10.5, 29.0], "elements": "Si O O Si Si O O O O Si O O O Si O Si O Si O O O O Si O Si Si Si Si O O Si O O O Si Si Si Si O O O O Si O O O Si O O O O O O O O Si O O O O O O O O O Si O Si O Si O Si O O O Hf O O Hf O Hf Hf Hf O O Hf Hf O Hf O O O Hf O Hf O O O O O Hf Hf O O Hf O Hf O O O O O O Hf Hf O O Hf O O O O O Hf O Hf O O O Hf O Hf O O O Hf Hf O O Hf O O O O Po O Po O Po Al O O O O O Al O Al O O Al O Po O O O", "tags": "0111101011101010110111000111001100110100100001010011111111011110001000012122112121212112222112111121222122111121111221221211222222122112121121211111111111111111111111", "positions_angstrom": [[6.169, 8.598, 8.417], [0.518, 10.234, 11.404], [9.838, 3.108, 9.783], [9.512, 9.986, 10.851], [3.13, 5.146, 14.471], [3.147, 6.063, 6.658], [5.471, 5.824, 11.075], [7.966, 6.501, 5.914], [5.466, 8.148, 9.817], [0.406, 2.308, 16.629], [1.706, 1.706, 13.734], [3.481, 0.656, 8.078], [8.397, 4.467, 11.614], [1.668, 5.991, 7.348], [10.048, 0.911, 16.767], [1.436, 3.488, 6.049], [2.413, 9.67, 12.944], [2.813, 0.759, 12.991], [7.749, 8.847, 8.608], [2.834, 5.434, 10.955], [5.064, 1.271, 10.078], [1.67, 7.73, 11.204], [9.06, 3.06, 6.394], [9.16, 4.525, 7.039], [2.323, 1.757, 8.265], [9.906, 4.055, 11.115], [7.064, 5.231, 15.737], [1.59, 6.316, 10.414], [2.502, 4.258, 5.036], [5.231, 5.897, 5.258], [8.617, 7.715, 9.37], [0.406, 6.451, 15.253], [0.892, 1.212, 8.787], [1.892, 6.64, 8.828], [6.167, 7.276, 10.999], [0.935, 3.144, 13.77], [6.396, 6.218, 6.402], [1.187, 8.944, 12.156], [6.425, 4.864, 7.339], [9.197, 1.808, 7.428], [0.079, 3.268, 12.389], [5.918, 7.503, 7.258], [6.14, 3.351, 6.762], [2.119, 2.193, 6.713], [5.834, 2.175, 7.832], [2.974, 2.807, 9.34], [3.899, 4.96, 5.685], [5.981, 8.025, 12.437], [10.445, 3.09, 5.454], [4.702, 3.563, 6.013], [4.244, 5.209, 13.26], [3.055, 6.709, 14.951], [0.249, 5.414, 10.705], [4.204, 0.764, 13.75], [6.259, 4.005, 16.406], [3.864, 2.24, 10.59], [6.123, 6.587, 15.802], [9.07, 0.598, 9.772], [7.493, 2.953, 5.88], [4.535, 3.476, 11.374], [7.684, 7.002, 10.493], [9.743, 8.532, 10.151], [2.895, 1.371, 11.506], [9.209, 6.753, 8.246], [0.376, 6.528, 6.427], [5.028, 0.92, 8.496], [7.446, 5.129, 14.145], [9.854, 1.72, 8.91], [5.696, 10.062, 7.996], [9.309, 6.097, 6.797], [1.32, 4.409, 7.409], [4.198, 5.042, 11.666], [7.43, 10.166, 22.146], [9.187, 6.25, 20.235], [2.176, 2.43, 23.912], [5.68, 3.802, 22.437], [7.155, 10.221, 14.521], [2.149, 7.829, 17.303], [3.932, 6.385, 23.54], [2.337, 8.813, 20.174], [2.18, 3.8, 22.439], [5.78, 10.108, 18.764], [9.179, 9.052, 22.439], [7.111, 1.063, 17.744], [5.683, 5.24, 23.963], [7.51, 2.146, 19.835], [0.423, 7.482, 19.751], [7.428, 7.64, 21.955], [0.432, 6.387, 23.54], [0.427, 7.639, 21.955], [9.18, 7.682, 23.913], [5.852, 8.863, 20.356], [2.444, 9.795, 18.272], [5.682, 10.49, 23.962], [4.012, 7.538, 16.558], [8.512, 9.866, 12.128], [2.022, 6.284, 19.955], [9.231, 3.542, 20.319], [2.177, 7.68, 23.915], [4.03, 0.622, 18.495], [2.179, 9.051, 22.441], [7.432, 6.387, 23.539], [3.925, 7.639, 21.956], [1.819, 0.971, 19.438], [0.43, 1.138, 23.537], [0.43, 10.165, 22.149], [0.51, 2.359, 19.834], [5.54, 6.246, 20.189], [7.452, 8.943, 18.26], [4.321, 8.648, 18.34], [0.426, 2.388, 21.953], [4.266, 6.115, 17.954], [4.207, 3.308, 18.214], [9.025, 4.914, 18.722], [7.457, 7.517, 19.887], [9.18, 10.49, 23.963], [3.923, 2.388, 21.954], [5.667, 4.821, 18.717], [0.432, 4.916, 22.15], [2.181, 10.489, 23.963], [2.196, 3.38, 20.322], [5.677, 2.432, 23.908], [7.498, 2.285, 14.789], [3.748, 7.191, 19.837], [2.183, 5.239, 23.964], [3.93, 1.138, 23.538], [9.177, 2.432, 23.909], [3.93, 4.915, 22.149], [5.678, 7.681, 23.911], [9.18, 3.802, 22.437], [7.427, 3.577, 18.509], [7.431, 1.138, 23.536], [3.929, 10.164, 22.149], [9.226, 1.04, 19.554], [3.152, 9.827, 16.238], [5.679, 9.052, 22.438], [3.867, 2.161, 19.83], [7.426, 2.391, 21.952], [5.838, 1.043, 20.15], [9.179, 10.083, 18.132], [9.181, 5.24, 23.963], [9.126, 8.798, 20.242], [7.431, 4.917, 22.147], [10.467, 3.253, 17.953], [8.759, 0.709, 13.798], [3.599, 4.158, 15.609], [6.873, 8.149, 14.312], [2.003, 2.078, 16.721], [1.006, 8.342, 15.275], [4.443, 0.076, 15.312], [10.305, 6.392, 18.064], [0.416, 9.246, 18.464], [4.942, 1.596, 16.13], [8.542, 5.358, 16.428], [0.178, 8.395, 13.296], [3.619, 2.775, 16.628], [8.118, 1.894, 12.284], [9.696, 6.658, 16.466], [7.332, 6.066, 18.476], [5.228, 8.9, 15.304], [6.605, 2.209, 16.39], [1.82, 4.487, 13.765], [7.044, 3.535, 12.885], [5.572, 3.539, 20.331], [9.51, 8.446, 16.209], [0.048, 3.0, 15.152]]}, "structure_after_r2SCAN": {"cell_angstrom": [10.5, 10.5, 29.0], "elements": "Si O O Si Si O O O O Si O O O Si O Si O Si O O O O Si O Si Si Si Si O O Si O O O Si Si Si Si O O O O Si O O O Si O O O O O O O O Si O O O O O O O O O Si O Si O Si O Si O O O Hf O O Hf O Hf Hf Hf O O Hf Hf O Hf O O O Hf O Hf O O O O O Hf Hf O O Hf O Hf O O O O O O Hf Hf O O Hf O O O O O Hf O Hf O O O Hf O Hf O O O Hf Hf O O Hf O O O O Po O Po O Po Al O O O O O Al O Al O O Al O Po O O O", "tags": "0111101011101010110111000111001100110100100001010011111111011110001000012122112121212112222112111121222122111121111221221211222222122112121121211111111111111111111111", "positions_angstrom": [[6.169, 8.598, 8.417], [0.644, 10.252, 11.348], [9.918, 3.084, 9.819], [9.638, 9.974, 10.801], [3.61, 5.056, 14.396], [3.147, 6.063, 6.658], [5.647, 5.856, 10.898], [7.966, 6.501, 5.914], [5.522, 8.196, 9.844], [0.94, 2.275, 16.619], [1.836, 1.554, 13.76], [3.481, 0.656, 8.078], [8.578, 4.408, 11.685], [1.668, 5.991, 7.348], [10.714, 0.815, 16.789], [1.436, 3.488, 6.049], [2.696, 9.674, 12.76], [3.033, 0.756, 12.982], [7.749, 8.847, 8.608], [2.996, 5.502, 10.942], [5.078, 1.22, 10.074], [1.681, 7.706, 11.264], [9.06, 3.06, 6.394], [9.16, 4.525, 7.039], [2.323, 1.757, 8.265], [10.074, 4.009, 11.165], [7.598, 5.263, 15.727], [1.689, 6.315, 10.433], [2.502, 4.258, 5.036], [5.231, 5.897, 5.258], [8.68, 7.764, 9.349], [0.959, 6.498, 15.114], [0.892, 1.212, 8.787], [1.892, 6.64, 8.828], [6.274, 7.324, 10.99], [1.226, 3.083, 13.804], [6.396, 6.218, 6.402], [1.336, 9.008, 12.163], [6.425, 4.864, 7.339], [9.197, 1.808, 7.428], [0.327, 3.288, 12.448], [5.918, 7.503, 7.258], [6.14, 3.351, 6.762], [2.119, 2.193, 6.713], [5.834, 2.175, 7.832], [2.998, 2.811, 9.316], [3.899, 4.96, 5.685], [6.054, 7.993, 12.455], [10.445, 3.09, 5.454], [4.702, 3.563, 6.013], [4.61, 5.115, 13.101], [3.6, 6.61, 14.864], [0.399, 5.362, 10.724], [4.436, 0.795, 13.727], [6.825, 4.043, 16.45], [3.943, 2.279, 10.543], [6.666, 6.639, 15.82], [9.095, 0.594, 9.777], [7.493, 2.953, 5.88], [4.747, 3.517, 11.148], [7.824, 7.119, 10.564], [9.88, 8.578, 10.007], [3.005, 1.533, 11.574], [9.209, 6.753, 8.246], [0.376, 6.528, 6.427], [5.028, 0.92, 8.496], [7.758, 5.106, 14.11], [9.854, 1.72, 8.91], [5.696, 10.062, 7.996], [9.309, 6.097, 6.797], [1.32, 4.409, 7.409], [4.414, 5.054, 11.515], [8.109, 10.061, 22.117], [9.863, 6.15, 20.186], [2.856, 2.325, 23.882], [6.36, 3.697, 22.407], [7.538, 10.183, 14.546], [2.755, 7.794, 17.094], [4.611, 6.28, 23.51], [3.065, 8.754, 20.153], [2.859, 3.695, 22.409], [6.409, 10.02, 18.718], [9.858, 8.947, 22.41], [7.624, 1.001, 17.7], [6.362, 5.135, 23.933], [8.156, 2.044, 19.809], [1.097, 7.334, 19.743], [8.108, 7.535, 21.925], [1.111, 6.282, 23.51], [1.106, 7.534, 21.925], [9.859, 7.576, 23.883], [6.423, 8.715, 20.287], [3.06, 9.734, 18.218], [6.361, 10.385, 23.932], [4.607, 7.241, 16.533], [8.693, 9.789, 12.115], [2.746, 6.234, 19.895], [9.861, 3.46, 20.291], [2.856, 7.575, 23.885], [4.65, 0.528, 18.556], [2.858, 8.946, 22.411], [8.111, 6.282, 23.509], [4.604, 7.534, 21.926], [2.304, 0.876, 19.227], [1.109, 1.032, 23.507], [1.109, 10.06, 22.119], [1.134, 2.274, 19.812], [6.231, 6.138, 20.16], [8.108, 8.865, 18.261], [4.952, 8.558, 18.148], [1.105, 2.283, 21.923], [4.861, 5.961, 17.978], [4.871, 3.223, 18.17], [9.675, 4.812, 18.68], [8.109, 7.419, 19.858], [9.859, 10.385, 23.933], [4.603, 2.283, 21.924], [6.336, 4.722, 18.701], [1.111, 4.811, 22.12], [2.86, 10.384, 23.934], [2.87, 3.24, 20.281], [6.356, 2.327, 23.878], [7.966, 2.274, 14.803], [4.474, 7.172, 19.834], [2.862, 5.134, 23.934], [4.61, 1.033, 23.508], [9.856, 2.327, 23.879], [4.61, 4.81, 22.12], [6.357, 7.576, 23.881], [9.86, 3.697, 22.407], [8.087, 3.461, 18.432], [8.11, 1.033, 23.506], [4.608, 10.059, 22.12], [9.847, 0.951, 19.522], [3.385, 10.158, 16.234], [6.359, 8.947, 22.409], [4.567, 2.104, 19.814], [8.105, 2.286, 21.922], [6.522, 0.906, 20.146], [9.879, 9.925, 18.167], [9.86, 5.135, 23.933], [9.778, 8.704, 20.207], [8.11, 4.812, 22.117], [11.028, 3.194, 17.954], [9.118, 0.626, 13.732], [4.286, 4.177, 15.524], [7.11, 8.181, 14.2], [2.544, 2.289, 16.586], [1.584, 8.378, 15.287], [4.764, 0.134, 15.302], [10.982, 6.251, 17.989], [1.09, 9.054, 18.498], [5.462, 1.608, 16.06], [9.108, 5.406, 16.29], [0.408, 8.694, 13.436], [4.187, 2.821, 16.583], [8.382, 1.829, 12.316], [10.338, 6.62, 16.422], [7.99, 5.977, 18.432], [5.49, 8.894, 15.231], [7.126, 2.209, 16.441], [2.283, 4.297, 13.816], [7.323, 3.447, 13.001], [6.253, 3.414, 20.282], [10.194, 8.438, 16.302], [0.386, 2.988, 15.206]]}, "run_times": ["melt and quench of 2 cells with the learned potential PET-MAD, 64 runs (166 atoms): 2,505 to 5,119 s each on 4 vCPUs (AMD EPYC, Intel Xeon).", "r²SCAN relaxation, 127 runs (166 atoms): 404 to 3,787 s each on 16 vCPUs (AMD EPYC, Intel Xeon).", "HSE06 single point, 4 runs (166 atoms): 652 to 1,815 s each on 16 vCPUs (AMD EPYC, Intel Xeon)."]}